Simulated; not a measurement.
{"formula": "Sr2ScInS5", "space_group": "Cmc2_1", "property": "spin–orbit splittings at the band edges", "method": {"name": "r²SCAN with spin–orbit coupling", "program": "dft", "known_error": "In our tests on 11 semiconductors with no atom heavier than tellurium, r²SCAN's split-off energies were typically 5% under the measured ones (in Carrier and Wei, arXiv:cond-mat/0403409), while its gaps are usually too narrow, and its spin splittings have had only one test against measurement (Sakano et al., arXiv:1205.3005)."}, "notes": ["The bands, and so the gap, were made self-consistent with spin–orbit coupling, with no atom moved.", "Coordinates of k are in the reciprocal axes of the conventional cell.", "The remaining notes are on the crystal's structure and ground state.", "The gap in r²SCAN is typically 20 to 30% too narrow, by our tests."], "structure": {"cell": {"a": 3.955, "b": 17.21, "c": 12.545}, "sites": [["Sr", "4a", 0, 0.1128, 0], ["Sr", "4a", 0, 0.1371, 0.3696], ["Sc", "4a", 0, 0.2164, 0.6574], ["In", "4a", 0, 0.4515, 0.2338], ["S", "4a", 0, 0.056, 0.6188], ["S", "4a", 0, 0.2847, 0.0226], ["S", "4a", 0, 0.3094, 0.2991], ["S", "4a", 0, 0.3599, 0.6791], ["S", "4a", 0, 0.4941, 0.9089]], "relaxed_in": "r²SCAN", "starting_structure": "a calculated one from the Alexandria database"}, "values": {"r²SCAN_gap_without_the_coupling_eV": 2.19, "r²SCAN_gap_with_the_coupling_eV": 2.18, "valence_top_at": "near k = (0, 0.06, 0)", "conduction_bottom_at": "zone-boundary point k = (0, 1, 0)", "valence_spin_splitting_meV": 5, "valence_spin_splitting_coefficient_α_eV_Å": 0.11, "conduction_spin_splitting_meV": 0, "conduction_spin_splitting_coefficient_α_eV_Å": "under 0.05"}, "ground_state": {"method": "r²SCAN", "program": "dft", "energy_above_hull_meV_per_atom": 22, "magnetic_order": "none"}, "notes_on_the_results": {"notes": ["Without the coupling, neither edge is a threefold level that lies clear of the other bands, so no split-off energy is given.", "Spins at the valence edge: the band's two branches lie 4.8 meV apart. The edge lies 0.023 Å⁻¹ from Γ, where time reversal makes them meet, and 1.2 meV higher than the band there. Near Γ they part by 2αk, with a linear coefficient α of 0.11 eV Å along [0 1 0] and next to nothing across it. The spins keep mostly to one axis, along [1 0 0]. Their component along it makes up 99% of their squared length, with each direction of k weighted by its splitting squared.", "Spins at the conduction edge: the band's two branches lie within 1 meV of each other. Near the zone-boundary point k = (0, 1, 0) they have no splitting that is linear in k, or one with a coefficient under 0.05 eV Å."]}, "run_times": {"this_property": ["r²SCAN+SOC single point with band energies (18 atoms, 24 k-points, with a search for the band edges): 14 min on 16 vCPUs (AMD EPYC)."]}}